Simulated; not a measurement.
{"formula": "La3Co2Sn7", "space_group": "Cmmm", "property": "orbital make-up of the electronic states", "method": {"name": "r²SCAN, with Löwdin's projections of the states", "program": "our DFT code", "known_error": "In our tests on 61 crystals, our DFT code and VASP agreed within 0.05 eV on a centre and 1 point on a share nine times in ten, but another choice of orbitals often changes a share by 10 to 60% of itself, and typically moves a centre by 0.1 eV, or by 0.3 for an early metal's d and 0.7 for a metal's p."}, "notes": ["Our DFT code projects the states on free atoms' orbitals, made orthogonal by Löwdin's method, and our own script averages over energy, so counts and shares are approximate.", "A shell's centre is the mean energy of the middle 80% of its filled states, over all its element's atoms, and its marks are the means around their 10% and 90% points. Its count includes its share of the bonds, so a formally empty shell has one too.", "Energies are from the Fermi level, and states are counted down to −12 eV, or −17 for La 5d, Sn 5s and Sn 5p. A shell may have gaps between its marks, so its centre is a mean and needn't be a level. Weight in a distant band can pull a mark far out, and the centre too.", "Densities of states are of both spins, and are converged to about 5%, except beside narrow peaks and in dips. Those at the Fermi level are averaged over about 0.1 eV, so beside a steep edge they take in its tail.", "The rest of the states lies in shells that aren't named, such as most elements' outer s, or in no orbital, as between the atoms. Most metals' empty p shells aren't projected on, so their neighbours' counts and shares take in part of that weight.", "The d shell of La is wide enough to take in part of the neighbours' states, so its weight in the filled states and at the Fermi level can be too high.", "The f shell of La is empty in the free atom, so its count is mixed in from other states, and its weight in the filled states and at the Fermi level depends much on the projection.", "These states are calculated without spin–orbit coupling, which would split Sn 5p.", "The remaining notes are on the crystal's structure and ground state.", "r²SCAN puts the magnetic metals Cr, Fe and Co too low in energy beside many of their compounds, so one that has been made can seem unstable, most of all where that element is among its competing phases."], "caution": "The crystal's structure or ground state is in some doubt; see the notes after the results.", "values": {"filled_shells": {"La 5d": {"electrons_per_atom": 2.3, "centre_eV": -2.35, "lower_mark_eV": -7.3, "upper_mark_eV": -0.4}, "La 4f": {"electrons_per_atom": 0.2, "centre_eV": -1.36, "lower_mark_eV": -4.7, "upper_mark_eV": -0.1}, "Co 3d": {"electrons_per_atom": 8.0, "centre_eV": -1.59, "lower_mark_eV": -2.9, "upper_mark_eV": -0.5}, "Sn 5s": {"electrons_per_atom": 1.4, "centre_eV": -7.39, "lower_mark_eV": -9.4, "upper_mark_eV": -3.7}, "Sn 5p": {"electrons_per_atom": 2.6, "centre_eV": -2.7, "lower_mark_eV": -6.4, "upper_mark_eV": -0.8}}, "states_at_the_fermi_level_per_eV_per_atom": 0.6, "mean_states_per_eV_per_atom_in_ranges_from_the_fermi_level": {"−1.5 to 0 eV": 0.85, "−0.3 to 0 eV": 0.63, "0 to 0.3 eV": 0.54, "0 to 1.5 eV": 0.54}, "shares_at_the_fermi_level_percent": {"Co 3d": 34, "Sn 5p": 29, "La 5d": 22, "Sn 5s": 5, "La 4f": 5, "the rest": 4}, "states_at_the_fermi_level_per_eV_per_atom_of_its_element": {"La 5d": 0.53, "La 4f": 0.12, "Co 3d": 1.23, "Sn 5s": 0.055, "Sn 5p": 0.3}}, "structure": {"cell": {"a": 4.62, "b": 27.691, "c": 4.639}, "sites": [["La", "2a", 0, 0, 0], ["La", "4j", 0, 0.3152, 0.5], ["Co", "4i", 0, 0.1271, 0], ["Sn", "2c", 0.5, 0, 0.5], ["Sn", "4i", 0, 0.2174, 0], ["Sn", "4i", 0, 0.4094, 0], ["Sn", "4j", 0, 0.0907, 0.5]], "relaxed_in": "r²SCAN", "starting_structure": "a measured one from the Crystallography Open Database"}, "ground_state": {"method": "r²SCAN", "program": "our DFT code", "energy_above_hull_meV_per_atom": 4, "magnetic_order": "ferromagnetic"}, "notes_on_the_results": {"notes": ["Within 1.5 eV of the Fermi level the density of states, per eV and atom and averaged over about 0.1 eV, is highest (1.14) at −0.95 eV. Within 1.5 eV of the Fermi level it is lowest (0.34) at +0.55 eV.", "The remaining notes are on the crystal's structure and ground state.", "DFT often gives a metal weak moments that the real one lacks, so this one's may not be real."]}, "run_times": {"this_property": ["Our DFT code, r²SCAN single point with density of states, 3 runs (12 atoms, 3,150-point k-mesh for the density of states, spin-polarised): from 5.3 min (8×8×8 k-mesh) to 11 min (12×12×12 k-mesh) on 16 vCPUs (AMD EPYC), summing to 22 min."]}}